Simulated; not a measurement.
{"formula": "(NH4)2PaF7", "space_group": "P2_1/c", "property": "Bader charges", "method": {"name": "r²SCAN+rVV10, with Bader's analysis of the density", "program": "our DFT code", "known_error": "In our tests on over 100 crystals, our DFT code's and VASP's mean charges of an element differed by 0.01 e in the median, and by about 0.3 e at most, in perchlorates, where our DFT code's match a calculation with all the electrons."}, "notes": ["A Bader charge is not an oxidation state: in a salt it's usually smaller, and in an alloy it also counts how the atoms share the space.", "Our own script averages the atoms' charges, and gives any maximum of the density on a bond between two like atoms of a non-metal or metalloid to those atoms.", "The values leave out spin–orbit coupling.", "The remaining notes are on the crystal's structure and ground state.", "Few compounds of Pa have been made, so a missing competing phase is likelier than usual.", "Where empty 5f levels set the gap, that in r²SCAN+rVV10 can be far narrower than a hybrid functional's, and we haven't tested it against measurement.", "With spin–orbit coupling a gap in r²SCAN+rVV10 is usually too narrow, so it needn't be nearer the real one than the gap without."], "caution": "The crystal's structure or ground state is in some doubt; see the notes after the results.", "values": {"mean_charges_e": {"N": -1.16, "H": 0.51, "Pa": 3.32, "F": -0.73}, "mean_basin_volumes_Å3": {"N": 14.9, "H": 2.5, "Pa": 13.7, "F": 14.0}}, "structure": {"cell": {"a": 8.069, "b": 6.838, "c": 11.717, "beta": 90.36}, "sites": [["N", "4e", 0.0567, 0.0356, 0.3283], ["N", "4e", 0.4355, 0.5162, 0.1698], ["H", "4e", 0.0287, 0.5578, 0.1085], ["H", "4e", -0.0012, 0.0504, 0.2508], ["H", "4e", 0.1082, 0.6015, 0.8342], ["H", "4e", 0.1489, 0.1384, 0.336], ["H", "4e", 0.3491, 0.5937, 0.2157], ["H", "4e", 0.3756, 0.0918, 0.6252], ["H", "4e", 0.5203, 0.0422, 0.7262], ["H", "4e", 0.4951, 0.6105, 0.1164], ["Pa", "4e", 0.2473, 0.5246, 0.4951], ["F", "4e", 0.0001, 0.5781, 0.5943], ["F", "4e", 0.1856, 0.2461, 0.0783], ["F", "4e", 0.2016, 0.6652, 0.019], ["F", "4e", 0.2065, 0.6638, 0.3246], ["F", "4e", 0.3156, 0.1923, 0.8657], ["F", "4e", 0.3284, 0.5786, 0.6673], ["F", "4e", 0.4911, 0.6647, 0.4551]], "relaxed_in": "r²SCAN+rVV10", "starting_structure": "a measured one from the Crystallography Open Database"}, "ground_state": {"method": "r²SCAN+rVV10", "program": "our DFT code", "energy_above_hull_meV_per_atom": 0, "magnetic_order": "none"}, "notes_on_the_results": {"notes": ["The remaining notes are on the crystal's structure and ground state.", "The ground state's band edges weren't searched for again with spin–orbit coupling, so its gap with that may be too wide."]}, "run_times": {"this_property": ["Our DFT code, r²SCAN+rVV10 single point with Bader charges (72 atoms, 72 k-points): 43 s on 16 vCPUs (AMD EPYC)."]}}